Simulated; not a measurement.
{"formula": "Zr4AuGe", "space_group": "P4/mcc", "property": "optical response and colour of a metal", "method": {"name": "r²SCAN", "program": "dft", "known_error": "In our tests on 21 metals, its reflectance near 633 nm missed the measured one by 4 percentage points in the median, but by 19 to 28 in copper, TiN and AuAl₂, and in an earlier test by 38 in VN."}, "notes": ["The spectrum is that of independent particles, without local fields or spin–orbit coupling. The free electrons' damping isn't calculated, but taken as 0.1 eV. The transitions between bands are smeared by 0.1 eV, and their lifetimes, which would smooth peaks and dips, are left out.", "A reflectance is a flat surface's at normal incidence, and the colour is that of its mirror reflection in daylight. They and ε are means over polarisations. The film is free-standing and has that mean ε, and the sunlight is AM1.5G. The sphere is far smaller than the wavelength, and a value for a range is a mean over photon energy.", "The lowest plasmon is taken as the first energy at which ε₁ rises through zero with an ε₂ under 2, or under 5 if that zero is sharp. The strongest peak of energy loss can lie far higher. Over 8 eV ε₁ often grazes zero, so the plasmon can be many eV wide, and another zero could have counted. Its energy hasn't been tested against measurement."], "structure": {"cell": {"a": 6.707, "c": 5.513}, "sites": [["Zr", "8m", 0.1587, 0.3485, 0], ["Au", "2a", 0, 0, 0.25], ["Ge", "2c", 0.5, 0.5, 0.25]], "relaxed_in": "r²SCAN", "starting_structure": "a calculated one from the Alexandria database"}, "values": {"unscreened_plasma_energy_of_free_electrons_eV": 3.0, "least_unscreened_plasma_energy_over_polarisations_eV": 2.49, "polarisation_of_plasmon_and_onset": "along c", "lowest_plasmon_eV": 15.73, "interband_onset_eV": null, "reflectance_percent": {"450 nm": 46, "550 nm": 56, "633 nm": 58, "650 nm": 57}, "permittivity_at_633_nm": {"ε1": -1.8, "ε2": 21}, "interband_ε2": {"0.5 eV": 76, "0.75 eV": 56, "1 eV": 40, "1.25 eV": 26, "1.5 eV": 22, "2 eV": 21, "3 eV": 11, "5 eV": 8.5}, "plasmonic_quality_−ε1/ε2_at_633_nm": 0.09, "colour_CIELAB": {"L*": 80, "a*": -1, "b*": 9, "C*": 9}, "sunlight_absorbed_by_an_opaque_piece_percent": 41, "daylight_through_a_10_nm_film_percent": 26, "width_of_hyperbolic_range_eV": 0.0, "absorption_of_a_small_sphere_in_water_um2_per_um3": {"400 to 700 nm": 18, "700 to 1350 nm": 5.3}, "mean_interband_ε2_from_800_to_2500_nm": 41}, "ground_state": {"method": "r²SCAN", "program": "dft", "energy_above_hull_meV_per_atom": 48, "magnetic_order": "none"}, "notes_on_the_results": {"notes": ["The free electrons' plasma energy is 3.00 eV (2.5 across c and 3.8 along c). The plasmon is given for light polarised along c, where the crystal conducts best. That polarisation's ε₁ first rises through zero at 3.13 eV, but with an ε₂ of 9.0 that is too damped to count as a plasmon. The lowest zero that is sharp, or has little loss, is the plasmon at 15.73 eV.", "For light polarised along c, the ε₂ of the transitions between bands is already over 1 at 0.3 eV, the lowest energy that is looked at, so no onset is given. A clear window, in which it stays under 1 just above the plasmon, is looked for only where the plasmon lies under 5 eV.", "At 633 nm, by axis, ε is 1.0 + 24i across c and −7.6 + 17i along c. Depending on the polarisation, it reflects 56% across c and 61% along c, a contrast of 6 points by the unrounded values.", "The absorption of a small sphere of it in water has no strong, clear peak between 0.5 and 5 eV, but rises to 53 μm² per μm³ by 5 eV. The sphere's plasmon needs ε₁ near −3.5 and a small ε₂.", "From 4.14 eV to 4.90 eV, ε₁ is negative for one polarisation and positive for another, and that is the widest of several such stretches. But to count as hyperbolic it has to be larger in size than ε₂ in both, and no such range is 0.05 eV wide. Within that stretch it comes nearest at 4.28 eV, where ε is −0.65 + 9.9i across c and 1.1 + 8.8i along c."]}, "run_times": {"this_property": ["r²SCAN single point with independent-particle optics (12 atoms, 250 k-points, 194 bands, k·p interpolation between the k-points): 3.1 min on 4 vCPUs (Intel Xeon)."]}}